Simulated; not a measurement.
{"formula": "TiWO4", "space_group": "P2/m", "property": "altermagnetism and spin splitting", "method": {"name": "r²SCAN+U (U = 1.4 eV on Ti and 3 eV on W)", "program": "dft", "known_error": "Its classing of a given order agreed with a second analysis for all 137 antiferromagnets in our tests, so it is as sure as the calculated order and structure."}, "notes": ["These values belong to the calculated collinear order, which may well not be the real one, and another order would have others.", "The values leave out spin–orbit coupling.", "The remaining notes are on the crystal's structure and ground state.", "The gap in r²SCAN+U may be too narrow, but a U on Mo or W can also open a gap in a crystal that is really a metal.", "The magnetic orders were compared without spin–orbit coupling, which is strong on W, and can change which is lowest.", "r²SCAN+U can choose the wrong magnetic order, or give one to a crystal that really has none."], "caution": "The crystal's structure or ground state is in some doubt; see the notes after the results.", "structure": {"cell": {"a": 4.703, "b": 2.992, "c": 14.124, "beta": 90.36}, "sites": [["Ti", "1a", 0, 0, 0], ["Ti", "2n", 0.4983, 0.5, 0.1593], ["W", "1h", 0.5, 0.5, 0.5], ["W", "2m", -0.0026, 0, 0.3257], ["O", "2m", 0.2824, 0, 0.4298], ["O", "2m", 0.304, 0, 0.7746], ["O", "2m", 0.315, 0, 0.0956], ["O", "2n", 0.1849, 0.5, 0.9354], ["O", "2n", 0.2157, 0.5, 0.6033], ["O", "2n", 0.212, 0.5, 0.2569]], "relaxed_in": "r²SCAN+U (U = 1.4 eV on Ti and 3 eV on W)", "starting_structure": "a calculated one from the Materials Project"}, "values": {"is_altermagnet": false, "largest_spin_moment_within_a_sphere_μB": 0.86}, "ground_state": {"method": "r²SCAN+U", "program": "dft", "energy_above_hull_meV_per_atom": 13, "magnetic_order": "antiferromagnetic"}, "notes_on_the_results": {"notes": ["In the calculated order, spins are opposed in all of the W1–W1 pairs at 2.99 Å and in all of the W2–W2 pairs at 2.99 Å. An element's sites are numbered as they come in the structure. The real crystal's pattern can be another.", "It isn't an altermagnet, since a translation takes one spin's atoms to the other's, which makes the two spins' bands the same at every k-point. None of the orders that were searched is one.", "The remaining notes are on the crystal's structure and ground state.", "In its magnetic order, a distortion shifts atoms by up to 0.01 Å, which is averaged out in the structure that is given.", "A U works against bonds between atoms of Mo or W, and favours moments in their place: in our tests with r²SCAN, it removed the pairs of MoO₂'s measured structure, and took the real La₂Mo₂O₇ from 9 to 67 meV per atom above the hull. Here such atoms have moments and lie near enough to bond, so those moments, the structure and any gap may be false, and the crystal may seem more stable than it is."]}}